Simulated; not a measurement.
{"material": "amorphous SiO₂/largely crystalline HfO₂ with an oxide layer of Eu", "family": "dipole layers between amorphous silica and largely crystalline hafnia", "design": {"dopant": "Eu", "codopant": null, "share": 50}, "added_cations_1e14_per_cm2": {"Eu": 7.26}, "method": "Learned potentials made this structure. NEP89 quenched the two films, and PET-MAD relaxed them, and then, with every mass set to 25 u, melted the middle of the stack at 5000 K, held it at 3200 K for 4.5 ps, cooled it to 1400 K in 9 ps and then to 100 K, and relaxed it. r²SCAN in VASP at 420 eV (PAW, Γ point, dipole correction) then relaxed it for up to 12 steps, towards 0.12 eV/Å. Atoms tagged 0 stayed where the potentials put them, and those tagged 2 moved as one body. A threshold shift is the vacuum step of a blank, which is the same stack with a layer of HfO₂, less this stack's. The learned potential is poor for open 4f shells, so it melted Y in place of Eu, and only the DFT relaxation tells the two apart. There Eu is trivalent, with its 4f electrons held in the core, so their levels are left out of the gap. Our DFT code has no PAW file of Eu, Gd or Yb with 4f in the core, so VASP calculated these cells. The undoped ones are our DFT code's.", "check_against_measurements": "This method missed its check: for six elements, differences between mean shifts were 0.32 V off, where 0.25 was allowed and predicting no change gives 0.44. That supports a large change's direction, and not its size. The other quantities are unchecked. No measured shift was compared for Eu.", "limits": "There is no silicon channel, gate metal or fixed charge, and the layer was put at the interface by hand. The potentials have no explicit long-range electrostatics. PET-MAD's energies favour large dipoles more than r²SCAN's do, so it probably exaggerates differences between layers. The slab's free faces can set its gap. The melt's height is fixed by an assumed volume for each oxide, which the added thickness mostly repeats.", "note": "This is one small glass. Its step scatters from glass to glass by 0.6 to 1.2 V, depending on the layer, so only the mean of many is a prediction. A state's shares are of its weight inside VASP's PAW spheres, and another division would give other shares.", "zero_of_the_shifts": "The blank only adds HfO₂ to HfO₂, which should shift nothing, yet its vacuum step lies 0.26 ± 0.05 V from that of the stack with no layer, for an unknown cause. So the zero of these shifts is unsure by about that much, and those from the blank were mostly more negative than the measured ones.", "threshold_shift_of_all_cells_V": {"mean": -0.406, "standard_error": 0.071, "cells": 128, "mean_from_the_stack_with_no_layer": -0.141}, "r2SCAN": {"vacuum_step_hafnia_less_silica_eV": -0.368, "slab_gap_eV": 4.163, "highest_filled_state_shares": {"O": 0.88, "Si": 0.0, "Hf": 0.05, "Eu": 0.07}, "lowest_empty_state_shares": {"O": 0.24, "Si": 0.06, "Hf": 0.02, "Eu": 0.68}, "threshold_shift_V": -1.255, "largest_force_left_eV_per_angstrom": 0.442, "dopants": {"Eu": {"effective_coordination_number": 5.02, "oxygen_bond_angstrom": 2.286, "share_of_its_oxygens_on_Si": 0.55, "share_of_its_oxygens_on_Hf": 0.45}}, "Si_O_Si_bridges": 40, "oxygens_on_one_Si": 16, "O_O_bonds": 0}, "structure_from_the_learned_potentials": {"cell_angstrom": [10.5, 10.5, 29.0], "elements": "O Si O Si O O O Si Si Si Si O O O O O O O Si O O O O O O O O Si Si O O O Si Si Si Si O O O O O Si O Si Si O O Si O O O Si Si Si O O Si O O O O O O O O O O Si Si O O Si O O O O Hf O Hf O Hf O O O O O O O Hf O O O O Hf O Hf Hf Hf Hf Hf O O O O O O O O Hf Hf O O O O O O O O Hf Hf O O Hf O Hf O O Hf O Hf O Hf O O Hf O Hf O Hf Hf O Hf O O O O Eu Eu O O O Eu O O Eu O Eu Eu O Eu O O Eu O", "tags": "11100011011101111000110011011101001011001111000111100000000100000100000112211211111112122112122122112222121111211122211212222222211211212212112211111111111111111111", "positions_angstrom": [[9.1, 6.529, 12.114], [3.46, 0.836, 15.993], [4.655, 2.404, 12.098], [8.991, 2.382, 6.223], [5.299, 9.043, 7.122], [9.316, 6.219, 5.137], [0.284, 2.253, 10.42], [6.17, 8.739, 14.741], [4.609, 7.704, 7.705], [0.185, 2.711, 11.995], [6.049, 2.603, 11.339], [8.496, 1.065, 9.956], [9.418, 9.768, 7.485], [6.942, 9.186, 16.125], [6.879, 5.631, 9.483], [2.33, 8.943, 10.02], [4.215, 5.272, 9.525], [3.86, 3.095, 8.011], [1.38, 1.75, 6.582], [6.755, 5.609, 5.13], [1.427, 2.275, 12.87], [4.949, 7.695, 9.286], [10.026, 8.776, 5.136], [5.055, 3.831, 5.871], [6.745, 3.854, 12.057], [6.339, 2.523, 9.722], [8.08, 2.36, 7.577], [3.31, 10.237, 10.075], [10.175, 5.718, 11.188], [0.992, 6.659, 10.907], [10.437, 7.407, 7.335], [7.888, 0.497, 18.315], [5.292, 5.45, 5.803], [2.692, 6.386, 6.154], [1.667, 2.209, 9.623], [8.342, 5.941, 8.763], [5.711, 6.796, 11.497], [9.524, 5.421, 9.708], [0.071, 2.704, 6.496], [8.96, 0.892, 5.519], [2.064, 3.795, 9.573], [8.429, 0.851, 11.57], [10.442, 4.324, 11.964], [1.022, 8.311, 10.777], [9.948, 10.167, 5.986], [8.339, 5.241, 7.322], [8.464, 3.611, 5.304], [7.421, 1.614, 8.87], [8.444, 9.797, 11.984], [9.344, 1.853, 12.451], [6.867, 1.254, 11.968], [4.161, 2.634, 6.488], [5.199, 0.071, 7.637], [8.218, 5.172, 5.703], [0.951, 0.298, 5.984], [2.693, 2.35, 5.817], [10.4, 7.28, 5.704], [2.547, 5.174, 7.247], [3.906, 0.121, 8.616], [10.306, 8.678, 9.738], [8.208, 7.57, 8.604], [5.4, 6.366, 7.17], [3.919, 6.022, 5.12], [6.625, 0.3, 8.345], [1.715, 1.569, 8.146], [2.549, 1.135, 10.513], [4.995, 1.237, 6.511], [9.597, 8.398, 8.335], [3.162, 4.442, 8.575], [3.12, 7.67, 7.048], [1.366, 6.71, 5.302], [5.455, 6.268, 9.972], [2.592, 4.459, 18.164], [1.781, 9.716, 23.876], [1.782, 6.218, 23.88], [0.166, 2.738, 20.167], [4.003, 4.474, 19.7], [1.779, 2.715, 23.876], [9.35, 1.054, 19.668], [10.137, 7.481, 17.974], [3.94, 0.909, 19.818], [5.267, 2.811, 20.247], [7.256, 7.996, 13.692], [5.306, 6.242, 20.239], [5.36, 4.607, 18.228], [4.186, 4.468, 21.867], [4.974, 7.675, 14.869], [9.435, 4.474, 21.865], [2.931, 7.966, 23.452], [2.913, 9.707, 19.548], [7.716, 8.337, 18.547], [9.439, 7.966, 21.867], [0.824, 8.909, 12.246], [2.928, 0.966, 23.449], [6.706, 0.968, 22.063], [8.624, 4.806, 15.973], [0.345, 9.716, 22.347], [5.596, 6.218, 22.351], [3.987, 8.046, 19.804], [9.275, 7.832, 19.776], [9.432, 0.972, 21.864], [1.461, 4.468, 22.062], [9.472, 9.72, 23.815], [9.47, 2.72, 23.816], [0.101, 6.216, 20.196], [9.474, 6.218, 23.822], [5.468, 9.668, 20.163], [9.505, 9.499, 15.377], [8.768, 7.989, 16.564], [9.231, 4.412, 19.678], [6.71, 4.469, 22.061], [2.794, 6.418, 19.749], [8.136, 2.712, 19.884], [7.364, 6.534, 16.648], [4.182, 0.967, 21.866], [7.033, 6.217, 23.879], [4.223, 9.719, 23.824], [2.779, 2.553, 19.796], [6.154, 9.763, 18.012], [8.177, 0.968, 23.448], [10.101, 9.687, 20.158], [4.223, 6.215, 23.82], [8.182, 7.967, 23.45], [1.466, 7.967, 22.06], [2.928, 4.465, 23.45], [7.029, 2.72, 23.877], [6.713, 7.966, 22.062], [5.592, 2.719, 22.35], [7.032, 9.716, 23.877], [1.421, 2.771, 18.333], [2.565, 10.402, 14.941], [5.594, 9.716, 22.351], [9.444, 6.608, 15.198], [8.039, 6.115, 19.884], [0.343, 2.718, 22.347], [0.085, 4.454, 18.124], [8.18, 4.468, 23.45], [1.457, 0.967, 22.06], [1.35, 6.108, 18.358], [0.345, 6.219, 22.351], [5.718, 10.024, 13.832], [6.567, 6.233, 18.468], [4.188, 7.973, 21.869], [4.219, 2.717, 23.819], [5.222, 1.027, 18.348], [7.986, 4.456, 17.921], [6.197, 2.463, 14.298], [3.149, 1.06, 12.973], [2.086, 7.096, 16.889], [7.077, 1.952, 16.119], [10.407, 1.381, 17.983], [3.264, 8.421, 15.856], [9.616, 3.163, 15.655], [4.418, 10.11, 16.6], [9.106, 1.155, 16.229], [4.189, 1.878, 14.943], [7.14, 5.79, 12.933], [6.218, 9.169, 11.909], [4.31, 10.05, 11.321], [9.577, 8.395, 13.451], [7.136, 4.487, 14.693], [5.113, 7.888, 18.113], [6.596, 2.692, 18.317], [2.607, 1.597, 17.142]]}, "structure_after_r2SCAN": {"cell_angstrom": [10.5, 10.5, 29.0], "elements": "O Si O Si O O O Si Si Si Si O O O O O O O Si O O O O O O O O Si Si O O O Si Si Si Si O O O O O Si O Si Si O O Si O O O Si Si Si O O Si O O O O O O O O O O Si Si O O Si O O O O Hf O Hf O Hf O O O O O O O Hf O O O O Hf O Hf Hf Hf Hf Hf O O O O O O O O Hf Hf O O O O O O O O Hf Hf O O Hf O Hf O O Hf O Hf O Hf O O Hf O Hf O Hf Hf O Hf O O O O Eu Eu O O O Eu O O Eu O Eu Eu O Eu O O Eu O", "tags": "11100011011101111000110011011101001011001111000111100000000100000100000112211211111112122112122122112222121111211122211212222222211211212212112211111111111111111111", "positions_angstrom": [[9.015, 6.554, 12.037], [3.352, 0.728, 15.957], [4.562, 2.336, 11.979], [8.991, 2.382, 6.223], [5.299, 9.043, 7.122], [9.316, 6.219, 5.137], [0.251, 2.308, 10.414], [6.171, 8.849, 14.597], [4.609, 7.704, 7.705], [0.15, 2.757, 11.996], [5.962, 2.649, 11.273], [8.501, 1.138, 9.913], [9.418, 9.768, 7.485], [6.905, 9.187, 16.02], [6.881, 5.627, 9.467], [2.332, 8.88, 9.872], [4.21, 5.274, 9.519], [3.86, 3.095, 8.011], [1.38, 1.75, 6.582], [6.755, 5.609, 5.13], [1.38, 2.305, 12.868], [4.974, 7.689, 9.28], [10.026, 8.776, 5.136], [5.055, 3.831, 5.871], [6.591, 3.93, 12.0], [6.298, 2.558, 9.659], [8.08, 2.36, 7.577], [3.26, 10.205, 10.033], [10.132, 5.746, 11.178], [0.954, 6.707, 10.976], [10.437, 7.407, 7.335], [7.77, 0.416, 18.236], [5.292, 5.45, 5.803], [2.692, 6.386, 6.154], [1.632, 2.21, 9.623], [8.342, 5.941, 8.763], [5.697, 6.798, 11.485], [9.56, 5.438, 9.671], [0.071, 2.704, 6.496], [8.96, 0.892, 5.519], [2.071, 3.785, 9.572], [8.409, 0.923, 11.518], [10.418, 4.369, 11.967], [1.054, 8.342, 10.731], [9.948, 10.167, 5.986], [8.339, 5.241, 7.322], [8.464, 3.611, 5.304], [7.394, 1.643, 8.852], [8.467, 9.861, 11.887], [9.3, 1.91, 12.434], [6.844, 1.316, 11.875], [4.161, 2.634, 6.488], [5.199, 0.071, 7.637], [8.218, 5.172, 5.703], [0.951, 0.298, 5.984], [2.693, 2.35, 5.817], [10.4, 7.28, 5.704], [2.547, 5.174, 7.247], [3.906, 0.121, 8.616], [10.294, 8.68, 9.739], [8.208, 7.57, 8.604], [5.4, 6.366, 7.17], [3.919, 6.022, 5.12], [6.625, 0.3, 8.345], [1.715, 1.569, 8.146], [2.449, 1.068, 10.482], [4.995, 1.237, 6.511], [9.597, 8.398, 8.335], [3.162, 4.442, 8.575], [3.12, 7.67, 7.048], [1.366, 6.71, 5.302], [5.461, 6.25, 9.976], [2.424, 4.4, 18.039], [1.615, 9.695, 23.694], [1.616, 6.197, 23.698], [0.033, 2.736, 20.007], [3.854, 4.453, 19.537], [1.613, 2.694, 23.695], [9.218, 1.017, 19.534], [9.964, 7.386, 17.813], [3.758, 0.88, 19.647], [5.098, 2.812, 20.081], [7.305, 8.131, 13.592], [5.168, 6.238, 20.06], [5.187, 4.615, 18.062], [4.02, 4.447, 21.685], [5.027, 7.708, 14.562], [9.27, 4.452, 21.684], [2.766, 7.945, 23.27], [2.773, 9.662, 19.393], [7.558, 8.259, 18.389], [9.273, 7.944, 21.685], [0.963, 9.067, 12.154], [2.762, 0.945, 23.267], [6.541, 0.947, 21.881], [8.613, 4.694, 15.93], [0.18, 9.695, 22.165], [5.431, 6.196, 22.169], [3.853, 8.009, 19.638], [9.125, 7.788, 19.613], [9.267, 0.951, 21.682], [1.295, 4.447, 21.88], [9.306, 9.699, 23.633], [9.304, 2.699, 23.635], [-0.041, 6.183, 20.024], [9.308, 6.196, 23.64], [5.323, 9.593, 19.992], [9.483, 9.361, 15.309], [8.621, 7.87, 16.404], [9.088, 4.395, 19.539], [6.545, 4.448, 21.879], [2.661, 6.408, 19.533], [8.028, 2.686, 19.73], [7.192, 6.471, 16.46], [4.016, 0.946, 21.685], [6.867, 6.196, 23.698], [4.057, 9.698, 23.642], [2.621, 2.522, 19.677], [6.036, 9.732, 17.893], [8.012, 0.947, 23.266], [9.955, 9.644, 19.991], [4.057, 6.194, 23.638], [8.016, 7.946, 23.269], [1.3, 7.946, 21.879], [2.763, 4.444, 23.269], [6.864, 2.698, 23.696], [6.547, 7.945, 21.881], [5.427, 2.698, 22.168], [6.866, 9.695, 23.695], [1.275, 2.731, 18.224], [2.453, 10.264, 14.941], [5.428, 9.695, 22.17], [9.282, 6.473, 15.035], [7.899, 6.09, 19.741], [0.177, 2.697, 22.166], [-0.087, 4.416, 17.936], [8.014, 4.447, 23.268], [1.291, 0.946, 21.878], [1.198, 6.055, 18.188], [0.179, 6.198, 22.169], [5.781, 10.175, 13.724], [6.434, 6.199, 18.307], [4.022, 7.952, 21.688], [4.054, 2.696, 23.637], [5.097, 0.962, 18.254], [7.844, 4.471, 17.815], [6.048, 2.348, 14.202], [3.03, 0.924, 12.934], [1.878, 6.953, 16.649], [6.971, 1.793, 16.032], [10.298, 1.321, 17.881], [3.318, 8.232, 15.792], [9.535, 3.053, 15.523], [4.412, 10.054, 16.473], [9.033, 1.0, 16.092], [4.027, 1.79, 14.906], [7.067, 5.836, 13.086], [6.215, 9.147, 11.737], [4.228, 9.987, 11.291], [9.642, 8.43, 13.328], [7.123, 4.326, 14.685], [4.933, 7.852, 17.896], [6.455, 2.664, 18.166], [2.53, 1.468, 17.146]]}, "run_times": ["melt and quench of 2 cells with the learned potential PET-MAD, 64 runs (164 atoms): 2,331 to 5,099 s each on 4 vCPUs (AMD EPYC, Intel Xeon).", "r²SCAN relaxation in VASP, 128 runs (164 atoms): 930 to 4,250 s each on 16 vCPUs (AMD EPYC, Intel Xeon).", "HSE06 single point in VASP, 4 runs (164 atoms): 1,273 to 1,551 s each on 16 vCPUs (AMD EPYC)."]}